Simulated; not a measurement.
{"step": "IrCp(CO)* → Ir(CO)* + (Cp)*", "abbreviations": {"Cp": "cyclopentadienyl, C5H5"}, "face": "Ir(111)", "about": "Part of a network of reactions for the thermal atomic layer deposition of Ir on itself. The slab was cut from the crystal at rev-vdW-DF2's lattice (a = 3.859 Å), and is 11.1 Å thick, with its lowest 67% of atoms held. In rev-vdW-DF2's tests of this slab with Cl, CO and an adatom, a finer k-mesh than the energies' moved an energy of adsorption by up to 0.02 eV (1.0%), a wider cell (where the site was the same) by 0.05 eV (2.3%), and more held layers by 0.06 eV (2.9%), where the percentages are of those energies' mean size.", "method": "Plane-wave PAW DFT in our DFT code. rev-vdW-DF2 made the structures and vibrations, from starts that learned potentials proposed, and r²SCAN+rVV10, optB88-vdW and RPBE are single points on those structures. optB88-vdW is close kin to rev-vdW-DF2, so their agreement shows little, and RPBE has no dispersion, so it binds large fragments too weakly. A star marks what is adsorbed. Each fragment is alone in its cell on a clean face, where a film that grows is crowded and rough. Energies are electronic, with no zero-point energy unless they say so. The slab is Ir96, with its lowest 64 atoms held, in a cell of 1.03 nm² by 30 Å, with a dipole correction. Its k-mesh is 2×2 shifted for structures and 3×3 shifted for energies, which are extrapolated from a Gaussian smearing of 0.2 eV. Each energy had a search for lower electronic states. rev-vdW-DF2's also tested for a magnet, and the other methods have spin only where it found one. Wavenumbers are with the slab held still, so by the reduced mass the stretch of a bond to one of its atoms is too low, by up to about half where that atom is much the lighter. Reactants and products are each at their lowest found, and apart, from runs that aren't among those timed here. Atoms count as bonded within 1.22 times the sum of their covalent radii plus 0.1 Å, and hollows of different stacking aren't told apart.", "search": "The learned potential PET-MAD began 32 scans, and refined the lowest, which it also tried at 24 other places. Another learned potential climbed from 32 copies of the lowest tops. DFT tried 3 of the lowest paths, and a lower one may exist. Moves between sites and conformers are taken to be faster than the step. One calculator jumped between all these structures, which is the likely cause of any warning on its trajectory's energy.", "known_errors": ["Against 15 barriers of small molecules on Ru, Rh, Ir and NiAl, derived from measurements (three are those of functionals that match molecular beams, one of them RPBE), the mean absolute error was 0.41 eV (46% of the mean size) in rev-vdW-DF2, 0.50 (55%) in r²SCAN+rVV10, 0.35 (39%) in optB88-vdW and 0.16 (18%) in RPBE. On average rev-vdW-DF2 put the 7 from the gas 0.56 eV (77%) too low, the 5 splittings on the surface 0.29 eV (31%) too low and the 3 recombinations 0.28 eV (22%) too high. In rev-vdW-DF2, 29 differences between them of over 0.2 eV (0.87 on average) were 58% off, and 86% had the right sign. So rev-vdW-DF2 missed our pass mark (0.2 eV and 25%, with differences under 50% off and 85% right in sign). RPBE met it. Trends between faces are barely tested. No measured case had a halogen, a precursor or a large ligand, or was on Mo or a silicide.", "In all 26 whole reactions that were checked against tabulated enthalpies (of metal halides, carbonyls and RuO₄), all four methods put the way from the gaseous precursor to the film too far uphill, by a mean 1.6 to 1.9 eV a molecule (47% to 57% of the mean size). Their spread doesn't show this error, and how it's shared among the steps is unknown.", "A random 162 steps were searched again on PET-MAD alone, about three times as hard and from another seed. In rev-vdW-DF2 its top was over 0.1 eV lower (about 14% of a typical barrier) in 24, and that much higher in 11. Only 10 of the lower ones were converged saddles that lead to the products, and those were at most 0.5 eV lower.", "As a test of the program alone, VASP made r²SCAN+rVV10 single points on the same structures for 1099 steps of smaller fragments without spin. Its barriers differed from our DFT code's by a mean 0.004 eV (0.6% of their mean size), and by at most 0.03."], "outcome": "The top is a saddle that was converged on DFT's forces, with a negative curvature along its mode. DFT relaxations from its two sides gave the structures before and after it. Those could stop at 0.05 eV/Å, so either may be a shelf and no true minimum.", "top_above_the_reactants_eV": {"rev-vdW-DF2": 0.52, "r²SCAN+rVV10": 0.5, "optB88-vdW": 0.6, "RPBE": 1.03, "range": "0.53 eV, 80% of their mean size (0.10 eV without RPBE)"}, "reaction_energy_eV": {"rev-vdW-DF2": 0.1, "r²SCAN+rVV10": 0.08, "optB88-vdW": 0.15, "RPBE": 0.46, "range": "0.38 eV, 192% of their mean size (0.07 eV without RPBE)", "signs": "agree"}, "rates": {"about": "By transition-state theory, at kT/h over the highest in free energy of the top and the two sides, with no tunnelling, diffusion or count of equivalent paths. Where two fragments meet, a constant is per site, and is to be multiplied by both coverages. The adsorbate's atoms vibrate harmonically on a rigid slab, with imaginary modes and those under 50 cm⁻¹ raised to that, which understates the entropy of what is loosely bound.", "°C": [200, 300, 400], "forward": {"rev-vdW-DF2_zero_point_change_to_the_top_eV": -0.08, "rev-vdW-DF2_prefactor_over_the_top_at_300_°C_per_s": "3.5e+11", "log10_rate_constant_per_s": {"rev-vdW-DF2": [6.9, 7.7, 8.3], "r²SCAN+rVV10": [7.1, 7.9, 8.4], "optB88-vdW": [6.0, 7.0, 7.7], "RPBE": [1.5, 3.2, 4.5], "range": [5.6, 4.7, 3.9], "range_without_RPBE": [1.1, 0.9, 0.7]}}, "backward": {"rev-vdW-DF2_zero_point_change_to_the_top_eV": -0.06, "rev-vdW-DF2_prefactor_over_the_top_at_300_°C_per_s": "1.4e+12", "log10_rate_constant_per_s": {"rev-vdW-DF2": [8.3, 9.0, 9.4], "r²SCAN+rVV10": [8.3, 9.0, 9.5], "optB88-vdW": [7.9, 8.7, 9.2], "RPBE": [6.7, 7.7, 8.3], "range": [1.6, 1.3, 1.2], "range_without_RPBE": [0.4, 0.3, 0.3]}}}, "in_rev-vdW-DF2": {"apart": {"IrCp(CO)*": "Ir to 3 Ir; C to 1 Ir", "Ir(CO)*": "Ir to 3 Ir", "(Cp)*": "C to 1 Ir (×5)"}, "along_the_path": {"before": {"eV_against_the_top_on_the_structures_mesh": -0.05, "parting_Ir1–C6_Å": 2.23, "bonded": "Ir to 4 Ir; C to 1 Ir (×5)"}, "top": {"eV_against_the_top_on_the_structures_mesh": 0.0, "parting_Ir1–C6_Å": 2.4, "bonded": "Ir to 3 Ir; C to 1 Ir (×5)"}, "after": {"eV_against_the_top_on_the_structures_mesh": -0.23, "parting_Ir1–C6_Å": 3.1, "bonded": "Ir to 3 Ir; C to 1 Ir (×5)"}}, "at_the_top": {"bonds_to_the_slab_Å": {"Ir1–Ir(s)": [2.52, 2.57, 2.75], "C2–Ir(s)": [2.13], "C4–Ir(s)": [2.17], "C6–Ir(s)": [2.21], "C8–Ir(s)": [2.18], "C10–Ir(s)": [2.23]}, "own_bonds_Å": {"C2–C4": 1.5, "Ir1–C6": 2.4, "C4–C6": 1.46, "Ir1–H7": 1.97, "C6–H7": 1.16, "C6–C8": 1.5, "C2–C10": 1.49, "C8–C10": 1.44, "Ir1–C12": 1.84, "C12–O13": 1.16}, "bader_charge_e": -0.19, "bader_charges_e": {"Ir1": 0.18, "C2": -0.08, "C4": -0.07, "C6": -0.18, "C8": -0.07, "C10": -0.08, "C12": 0.9, "O13": -1.11}, "work_function_eV": {"clean": 5.75, "with_it": 4.85}, "d_band_centre_of_the_bonded_atoms_when_clean_eV": -2.13, "largest_move_of_a_slab_atom_Å": 0.29, "wavenumbers_cm-1": "43i 43 57 97 135 149 169 199 347 359 389 399 422 522 567 614 723 749 821 838 867 877 920 924 931 974 1034 1097 1175 1234 1243 1306 1320 1946 2348 3023 3075 3077 3093", "structure_Å": "Ir1 0.00 0.00 2.02; C2 -4.66 -1.09 2.12; H3 -5.43 -1.57 2.74; C4 -3.26 -1.62 2.22; H5 -3.06 -2.59 2.67; C6 -2.33 -0.50 2.31; H7 -1.51 -0.63 3.11; C8 -3.15 0.76 2.27; H9 -2.78 1.69 2.71; C10 -4.53 0.39 2.20; H11 -5.35 1.02 2.57; C12 1.44 0.26 3.13; O13 2.39 0.46 3.78; Ir(s) 1.67 0.99 0.07; Ir(s) 0.43 -1.45 0.01; Ir(s) -1.03 1.14 -0.04; Ir(s) -5.12 -1.37 0.06; Ir(s) -2.32 -1.37 0.28; Ir(s) -3.77 1.04 0.20"}}, "run_times": ["a search for a fragment's poses with the learned potential PET-MAD (109 atoms): 1,294 s on 16 vCPUs (AMD EPYC).", "a search for a step's saddles with the learned potential PET-MAD (109 atoms): 2,649 s on 16 vCPUs (AMD EPYC).", "rev-vdW-DF2 search for a saddle and its ends in our DFT code, with the learned potential PET-MAD choosing the steps, 2 runs (109 atoms): 1,045 to 3,923 s each on 16 vCPUs (AMD EPYC).", "rev-vdW-DF2 relaxation of a slab in our DFT code (96 atoms): 58 s on 16 vCPUs (AMD EPYC).", "rev-vdW-DF2 single point on a slab in our DFT code, with a search for lower electronic states, 3 runs (96 to 109 atoms): 37 to 820 s each on 16 vCPUs (AMD EPYC).", "r²SCAN+rVV10 single point on a slab in our DFT code, with a search for lower electronic states, 2 runs (96 to 109 atoms): 276 to 386 s each on 16 vCPUs (AMD EPYC).", "optB88-vdW single point on a slab in our DFT code, with a search for lower electronic states, 2 runs (96 to 109 atoms): 70 to 147 s each on 16 vCPUs (AMD EPYC).", "RPBE single point on a slab in our DFT code, with a search for lower electronic states, 2 runs (96 to 109 atoms): 52 to 97 s each on 16 vCPUs (AMD EPYC).", "searches for saddles and their ends with a learned potential, and not DFT (109 atoms): 29 s on one shared H100.", "rev-vdW-DF2 force constants of an adsorbate by finite differences in our DFT code, 3 runs (109 atoms): 833 to 1,113 s each on 16 vCPUs (AMD EPYC)."]}